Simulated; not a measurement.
{"formula": "NaCaRh4Ge4", "space_group": "P4/mmm", "property": "Bader charges", "method": {"name": "r²SCAN, with Bader's analysis of the density", "program": "our DFT code", "known_error": "In our tests on over 100 crystals, our DFT code's and VASP's mean charges of an element differed by 0.01 e in the median, and by about 0.3 e at most, in perchlorates, where our DFT code's match a calculation with all the electrons."}, "notes": ["Sites are numbered by element in the order of the structure's list, and are given only where an element's atoms differ by 0.05 e or more.", "A Bader charge is not an oxidation state: in a salt it's usually smaller, and in an alloy it also counts how the atoms share the space.", "Our own script averages the atoms' charges, and gives any maximum of the density on a bond between two like atoms of a non-metal or metalloid to those atoms.", "Electrons between the atoms, as in an electride, count as an atom's unless the density has a maximum there."], "values": {"mean_charges_e": {"Na": 0.83, "Ca": 1.44, "Rh": -0.58, "Ge": 0.02}, "charges_of_unlike_sites_e": {"Ge1": -0.05, "Ge2": 0.08}, "mean_basin_volumes_Å3": {"Na": 9.0, "Ca": 13.4, "Rh": 20.0, "Ge": 18.8}}, "structure": {"cell": {"a": 4.133, "c": 10.393}, "sites": [["Na", "1a", 0, 0, 0], ["Ca", "1d", 0.5, 0.5, 0.5], ["Rh", "4i", 0, 0.5, 0.2511], ["Ge", "2g", 0, 0, 0.3728], ["Ge", "2h", 0.5, 0.5, 0.1267]], "relaxed_in": "r²SCAN", "starting_structure": "a calculated one, made by putting other elements into a structure from the Materials Project or the Crystallography Open Database and relaxing it with the learned potential PET-OMat"}, "ground_state": {"method": "r²SCAN", "program": "our DFT code", "energy_above_hull_meV_per_atom": 3, "magnetic_order": "none"}, "run_times": {"this_property": ["Our DFT code, r²SCAN single point with Bader charges (10 atoms, 486 k-points): 52 s on 4 vCPUs (Intel Xeon)."]}}